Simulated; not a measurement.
{"formula": "Mo8Cr", "space_group": "I4/mmm", "property": "orbital make-up of the electronic states", "method": {"name": "r²SCAN, with Löwdin's projections of the states", "program": "our DFT code", "known_error": "In our tests on 61 crystals, our DFT code and VASP agreed within 0.05 eV on a centre and 1 point on a share nine times in ten, but another choice of orbitals often changes a share by 10 to 60% of itself, and typically moves a centre by 0.1 eV, or by 0.3 for an early metal's d and 0.7 for a metal's p."}, "notes": ["Our DFT code projects the states on free atoms' orbitals, made orthogonal by Löwdin's method, and our own script averages over energy, so counts and shares are approximate.", "A shell's centre is the mean energy of the middle 80% of its filled states, over all its element's atoms, and its marks are the means around their 10% and 90% points. Its count includes its share of the bonds, so a formally empty shell has one too.", "Energies are from the Fermi level, and states are counted down to −17 eV. A shell may have gaps between its marks, so its centre is a mean and needn't be a level. Weight in a distant band can pull a mark far out, and the centre too.", "Densities of states are of both spins, and are converged to about 5%, except beside narrow peaks and in dips. Those at the Fermi level are averaged over about 0.1 eV, so beside a steep edge they take in its tail.", "The rest of the states lies in shells that aren't named, such as most elements' outer s, or in no orbital, as between the atoms. Most metals' empty p shells aren't projected on, so their neighbours' counts and shares take in part of that weight.", "The remaining notes are on the crystal's structure and ground state.", "r²SCAN puts the magnetic metals Cr, Fe and Co too low in energy beside many of their compounds, so one that has been made can seem unstable, most of all where that element is among its competing phases.", "r²SCAN can give a metal moments that are too large, or that the real one lacks, and can choose the wrong order."], "values": {"filled_shells": {"Mo 4d": {"electrons_per_atom": 5.2, "centre_eV": -2.93, "lower_mark_eV": -4.7, "upper_mark_eV": -1.1}, "Cr 3d": {"electrons_per_atom": 5.0, "centre_eV": -2.24, "lower_mark_eV": -4.0, "upper_mark_eV": -0.7}}, "states_at_the_fermi_level_per_eV_per_atom": 0.45, "mean_states_per_eV_per_atom_in_ranges_from_the_fermi_level": {"−1.5 to 0 eV": 0.69, "−0.3 to 0 eV": 0.51, "0 to 0.3 eV": 0.5, "0 to 1.5 eV": 1.0}, "shares_at_the_fermi_level_percent": {"Mo 4d": 75, "Cr 3d": 12, "the rest": 13}, "states_at_the_fermi_level_per_eV_per_atom_of_its_element": {"Mo 4d": 0.38, "Cr 3d": 0.5}}, "structure": {"cell": {"a": 9.375, "c": 3.129}, "sites": [["Mo", "8h", 0.3348, 0.3348, 0], ["Mo", "8i", 0.3311, 0, 0], ["Cr", "2a", 0, 0, 0]], "relaxed_in": "r²SCAN", "starting_structure": "a calculated one from the Alexandria database"}, "ground_state": {"method": "r²SCAN", "program": "our DFT code", "energy_above_hull_meV_per_atom": 63, "magnetic_order": "antiferromagnetic"}, "notes_on_the_results": {"notes": ["Within 1.5 eV of the Fermi level the density of states, per eV and atom and averaged over about 0.1 eV, is highest (1.40) at the lower end of that range. Within 1.5 eV of the Fermi level it is lowest (0.45) at +0.10 eV."]}, "run_times": {"this_property": ["Our DFT code, r²SCAN single point with density of states, 2 runs (18 atoms, 1,029-point k-mesh for the density of states, spin-polarised): 65 s (176 k-points) and 1.8 min (612 k-points) on 16 vCPUs (AMD EPYC)."]}}